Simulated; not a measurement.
{"formula": "TiAu4Zn5", "space_group": "P4/mmm", "property": "plasma frequency and Fermi velocity", "method": {"name": "r²SCAN", "program": "The DFT code and BoltzTraP2 26.3.1", "known_error": "In our tests on 28 metals, its plasma frequencies missed the measured ones by 13% in the median and were mostly too high, most of all in the magnets Fe and FeSn, at 1.7 and 2.6 times the measured."}, "notes": ["BoltzTraP2 interpolated the bands from 867 irreducible k-points. The sums over the Fermi surface are at 300 K, without spin–orbit coupling. The plasma frequency is Drude's, unscreened. All electrons are taken to have one mean free path λ, which isn't calculated. Correlations that make electrons heavier are left out.", "These are the figures of the magnetic order that is given, and can change much with that order.", "The remaining notes are on the crystal's structure and ground state.", "r²SCAN can give a metal moments that are too large, or that the real one lacks, and can choose the wrong order."], "values": {"plasma_frequency_eV": 5.97, "rms_fermi_velocity_1e5_m_per_s": 8.74, "resistivity_times_mean_free_path_1e-16_ohm_m2": 12.7, "lowest_plasma_frequency_eV": 4.8, "highest_plasma_frequency_eV": 6.47, "resistivity_times_mean_free_path_along_best_axis_1e-16_ohm_m2": 11.1, "resistivity_times_mean_free_path_along_worst_axis_1e-16_ohm_m2": 18.3, "spin_polarisation_of_current_percent": -2}, "structure": {"cell": {"a": 3.017, "c": 17.161}, "sites": [["Ti", "1a", 0, 0, 0], ["Au", "2g", 0, 0, 0.2009], ["Au", "2g", 0, 0, 0.4005], ["Zn", "1d", 0.5, 0.5, 0.5], ["Zn", "2h", 0.5, 0.5, 0.1037], ["Zn", "2h", 0.5, 0.5, 0.3002]], "relaxed_in": "r²SCAN", "starting_structure": "a calculated one from the Alexandria database"}, "ground_state": {"method": "r²SCAN", "program": "dft", "energy_above_hull_meV_per_atom": 52, "magnetic_order": "ferromagnetic"}, "notes_on_the_results": {"notes": ["The plasma frequency is 6.47 eV in the ab plane and 4.80 along c, with a root mean square of 5.97.", "The resistivity times λ is 11.1 × 10⁻¹⁶ Ω m² in the ab plane and 18.3 along c, with a harmonic mean of 12.7.", "The mean plasma frequency is 4.17 eV for the majority spin and 4.27 eV for the minority spin, which add in squares. In these sums the two spins have 0.13 and 0.15 states per eV and atom, with root-mean-square velocities of 8.85 and 8.63 × 10⁵ m/s. With one relaxation time, the current's spin polarisation is 2%, in favour of the minority spin."]}, "run_times": {"this_property": ["r²SCAN single point with band energies, 8 runs (10 atoms, 512 k-points, spin-polarised): from 19 s (bands at 63 k-points) to 53 s (bands at 320 k-points) on 16 vCPUs, summing to 5.0 min.", "BoltzTraP2, band interpolation and Boltzmann transport, 4 runs (10 atoms, 14 bands): from 25 s (155 irreducible k-points) to 36 s (867 irreducible k-points) on 4 vCPUs (AMD EPYC), summing to 2.0 min.", "Together these used 88 vCPU-minutes."]}}